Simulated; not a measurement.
{"formula": "RbF", "space_group": "Fm-3m", "property": "the electronic and static permittivities, Born charges and optical vibrations at Γ", "method": {"name": "a repeat of the dielectric response, starting from the crystal as relaxed in r²SCAN", "program": "VASP 6.6.1", "run_in": "r²SCAN", "the_first_calculation_was_run_in": "r²SCAN", "as_run": ["VASP calculated the response to a field from finite fields, and the vibrations at Γ from displacements in r²SCAN, for the crystal as our DFT code relaxed it."], "by_quantity": ["birefringence: r²SCAN, of the electrons alone, at long wavelengths; in size", "refractive index: r²SCAN, of the electrons alone, at long wavelengths"], "the_first_calculation_in_general": "Perturbation theory gives the electronic permittivity and, except in most magnets, the Born charges. Where it can't take the ground state's functional, another stands in. Harmonic vibrations give the ions' part. Against measurements, r²SCAN's electronic permittivity was typically 5% off (HSE06's 2%), at worst 31% high or 66% low, and the top frequency 3%. Across 120 crystals, r²SCAN's static permittivity was typically 4% off below 20, and 21% above. Our DFT code gives the electrons' response and force constants. A repeat uses VASP. Our own scripts take slopes where runs give only forces or Berry phases, impose symmetry and sum rules, find the modes, and apply Gonze and Lee's formulas.", "caveats": ["VASP's response to a field is on a fixed k-mesh, and unlike our DFT code's has no test of its own error."]}, "notes": ["VASP calculated the response to a field from finite fields, and the vibrations at Γ from displacements in r²SCAN, for the crystal as our DFT code relaxed it.", "VASP's response to a field is on a fixed k-mesh, and unlike our DFT code's has no test of its own error. We set its finite fields up to 2.5 times as strong as those from which VASP warns of tunnelling."], "structure": {"cell": {"a": 5.636}, "sites": [["Rb", "4a", 0, 0, 0], ["F", "4b", 0.5, 0.5, 0.5]], "relaxed_in": "r²SCAN", "starting_structure": "a measured one from the Crystallography Open Database"}, "values": {"electronic_permittivity": 2.04, "static_permittivity": 6.0, "refractive_index": 1.427, "birefringence": 0, "lowest_optical_vibration_at_Γ_in_cm⁻¹": 158, "highest_vibration_at_Γ_without_the_longitudinal_shift_in_cm⁻¹": 158, "highest_vibration_at_Γ_with_the_longitudinal_shift_in_cm⁻¹": 271}, "notes_on_the_results": {"notes": ["Electronic permittivity ε∞, with the ions held: 2.04. Well below the gap and above the vibrations, the mean gives a refractive index of 1.427.", "Born charges in e, as means over directions: Rb +1.18, F −1.18.", "Static permittivity, with the ions free and the cell held: 5.99. The ions' part comes from the vibration at 158 cm⁻¹, whose kinetic energy is 82% F and 18% Rb.", "Optical vibrations at Γ, without the longitudinal shift, in cm⁻¹: 158* (×3). Those marked * are infrared-active. With the field that a long polar wave brings, the highest frequency in any direction is 271 cm⁻¹."]}, "run_times": {"this_calculation": ["VASP, r²SCAN finite-field permittivity and Born charges with their ground state (2 atoms, 5×5×5 k-mesh): 5.7 min on 16 vCPUs (AMD EPYC).", "VASP, r²SCAN forces in one displaced cell for Γ phonons, 2 runs (2 atoms, 6×6×6 k-mesh): 16 to 24 s each on 16 vCPUs.", "Together these used 1.7 vCPU-hours."]}}